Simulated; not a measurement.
{"formula": "LiMnVO4", "space_group": "Cmcm", "property": "lattice thermal conductivity", "of": {"temperature_K": 300}, "method": {"name": "the phonons' Boltzmann equation with three-phonon, four-phonon and isotope scattering but none by spins, and wave-like tunnelling between branches, on forces from r²SCAN+U", "program": "The DFT code, phono3py 4.13 and FourPhonon 1.3, with our own scripts for the force constants", "known_error": "In our test of r²SCAN near 300 K on 7 crystals with such strongly damped phonons, it was typically a factor of 1.4 from the measured value, and mostly too low. None of those was a metal or a magnet, or held hydrogen."}, "notes": ["The conductivity is a mean over directions, for the perfect lattice as it is at 0 K, whether or not that survives to this temperature.", "The force constants were fitted to the forces in 50 randomly displaced supercells, with Born charges found by perturbation theory with PBEsol+U, on the crystal as relaxed in that, with a U of 3.9 eV on Mn and 2.4 eV on V.", "The forces are those of the antiferromagnetic state that was calculated, at 0 K. Heat that the spins carry is left out, and so is their scattering of phonons. That scattering would lower the lattice's part, above all where the spins are disordered. In our test at 300 K, MnF₂, MnO and MnTe, and NiO and Fe₂O₃ with a U, came out at 0.7 to 1.4 times their measured conductivities, but Cr₂O₃ at 3.4 times.", "The strongest bonds set the cubic forces' share, which says little of a loosely held atom.", "The carriers' medians are weighted by the heat that each mode carries, and that of the free path needn't be the product of the other two. These medians follow whichever modes still carry the heat, so more scattering can raise them.", "Branches are counted from the lowest at each wavevector.", "The phonons' mesh has 630 wavevectors, and a listed mode's share of the heat is that of all its equivalent wavevectors together. The modes nearest Γ also stand for the longer waves that the mesh misses, so their shares, and those of the lowest frequencies, depend on the mesh.", "Tunnelling between branches is in the conductivity, and is left out of the shares of the heat and of the medians.", "An element's sites are numbered in the order in which the structure lists them.", "The heat capacity and the diffusivity too are the vibrations' alone.", "Wavevectors q are in the reciprocal axes of the conventional cell.", "The remaining notes are on the crystal's structure and ground state.", "In our tests on oxides of divalent Mn or Ni, the gap in r²SCAN with a U was mostly too narrow, by up to 1.8 eV.", "r²SCAN+U can choose the wrong magnetic order, or give one to a crystal that really has none."], "caution": "Some of these results are doubtful; see the notes after them.", "structure": {"cell": {"a": 5.781, "b": 8.685, "c": 6.302}, "sites": [["Li", "4c", 0, 0.3383, 0.25], ["Mn", "4a", 0, 0, 0], ["V", "4c", 0, 0.6442, 0.25], ["O", "8f", 0, 0.2445, 0.5296], ["O", "8g", 0.2372, 0.5195, 0.25]], "relaxed_in": "r²SCAN+U (U = 1.7 eV on Mn and 1 eV on V)", "starting_structure": "a measured one from the Crystallography Open Database"}, "values": {"conductivity_W_per_m_K": 6.2, "conductivity_by_axis_W_per_m_K": {"a": 6.0, "b": 5.5, "c": 7.0}, "isotopically_pure_conductivity_W_per_m_K": 6.2, "conductivity_in_100_nm_grains_W_per_m_K": 4.6, "conductivity_by_axis_within_one_100_nm_grain_W_per_m_K": {"a": 4.6, "b": 3.9, "c": 5.2}, "frequency_below_which_heat_is_carried_in_100_nm_grains_cm-1": {"50%": 97, "90%": 200}, "percent_of_heat_by_the_lowest_three_branches_in_100_nm_grains": 71, "lattice_thermal_diffusivity_mm2_per_s": 2.2, "isochoric_heat_capacity_MJ_per_m3_K": 2.75, "heat_carriers": {"median_free_path_nm": 22, "median_speed_km_per_s": 3.3, "median_lifetime_ps": 5.8, "percent_of_heat_capacity_that_carries_half_the_heat": 1.2}, "frequency_below_which_heat_is_carried_cm-1": {"50%": 79, "90%": 173}, "percent_of_heat_by_frequency_cm-1": {"0 to 50": 28, "50 to 100": 36, "100 to 150": 23, "150 to 200": 6, "200 to 250": 2, "250 to 300": 1, "over 300": 4}, "percent_of_heat_by_branch": {"1": 25, "2": 31, "3": 22, "4": 5, "5": 3, "6": 2, "7 to 42": 12}, "modes_that_carry_the_most_heat": [{"branch": 2, "at": "q = (0, 1/5, 0)", "equivalent_wavevectors": 2, "frequency_cm-1": 27, "speed_km_per_s": 3.5, "lifetime_ps": 72, "percent_of_heat": 2.5}, {"branch": 2, "at": "q = (0, 0, 1/7)", "equivalent_wavevectors": 2, "frequency_cm-1": 27, "speed_km_per_s": 3.6, "lifetime_ps": 65, "percent_of_heat": 2.4}, {"branch": 2, "at": "q = (1/9, 0, 1/7)", "equivalent_wavevectors": 4, "frequency_cm-1": 40, "speed_km_per_s": 3.9, "lifetime_ps": 34, "percent_of_heat": 2.4}, {"branch": 3, "at": "q = (0, 0, 1/7)", "equivalent_wavevectors": 2, "frequency_cm-1": 50, "speed_km_per_s": 6.4, "lifetime_ps": 17, "percent_of_heat": 2.0}, {"branch": 3, "at": "q = (0, 1/5, 0)", "equivalent_wavevectors": 2, "frequency_cm-1": 53, "speed_km_per_s": 6.7, "lifetime_ps": 15, "percent_of_heat": 1.9}, {"branch": 1, "at": "q = (1/9, 0, 1/7)", "equivalent_wavevectors": 4, "frequency_cm-1": 34, "speed_km_per_s": 3.4, "lifetime_ps": 36, "percent_of_heat": 1.9}, {"branch": 1, "at": "q = (1/9, 1/5, 1/7)", "equivalent_wavevectors": 8, "frequency_cm-1": 44, "speed_km_per_s": 3.4, "lifetime_ps": 19, "percent_of_heat": 1.8}, {"branch": 2, "at": "q = (1/9, 1/5, 1/7)", "equivalent_wavevectors": 8, "frequency_cm-1": 49, "speed_km_per_s": 4.1, "lifetime_ps": 12, "percent_of_heat": 1.7}], "heat_capacity_weighted_anharmonic_linewidth_percent_of_frequency": 4.2, "cubic_forces_at_classical_thermal_displacements_percent_of_harmonic": 16, "four_phonon_percent_of_heat_carrying_phonons_scattering": 6, "tunnelling_percent_of_conductivity": 7}, "ground_state": {"method": "r²SCAN+U", "program": "dft", "energy_above_hull_meV_per_atom": 0, "magnetic_order": "antiferromagnetic"}, "notes_on_the_results": {"notes": ["The conductivity would be 7% higher without four-phonon scattering, and unchanged in the relaxation-time approximation.", "Our own correction for the longest sound waves, which phono3py's mesh samples poorly, gives 12% of the conductivity.", "The grains' walls are taken to scatter every phonon. The conductivity in grains includes 0.42 W/(m K) of tunnelling, which was calculated again with the walls' scattering added to the modes' widths. The values by axis within one grain include tunnelling.", "Tunnelling isn't calculated again for the mean values without four-phonon scattering and with one isotope of each element, but is held at 0.42 W/(m K).", "By the fitted force constants, the lowest optical mode at Γ is 106 cm⁻¹, moving the atoms mostly along c, with 46% of its kinetic energy on O (45% on O1), 44% on V and 10% on Li; and the lowest mode of the waves that double the cell, at q = (0, 0, 1/2), is 82 cm⁻¹, moving the atoms mostly along a, with 36% of its kinetic energy on Mn, 31% on O (19% on O2 and 12% on O1) and 27% on V. A mode can be low because its atoms are heavy, so these shares needn't show which atom is held most loosely.", "At 300 K its phonons are strongly damped. Heat then also shifts their frequencies, which is left out, and can change the value by a third or more.", "A separate calculation of its harmonic spectrum, by frozen waves, found no imaginary mode at its own wavevectors."]}, "run_times": {"this_property": ["Drawing of randomly displaced supercells: 3 s on 4 vCPUs (Intel Xeon).", "r²SCAN+U single point, 54 runs (spin-polarised): from 16 s (84 atoms, 4 k-points) to 66 s (140 atoms, 6 k-points) on 16 vCPUs (AMD EPYC), summing to 31 min.", "PBEsol+U single point, 2 runs (28 atoms, spin-polarised): 13 s (36 k-points) and 50 s (120 k-points) on 4 vCPUs.", "PBEsol+U relaxation (28 atoms, 36 k-points, spin-polarised, 6 steps): 14 s on 16 vCPUs (AMD EPYC).", "PBEsol+U single point with band energies, 2 runs (28 atoms, 120 k-points, spin-polarised): 52 s (bands at 4 k-points) and 65 s (bands at 72 k-points) on 4 vCPUs (Intel Xeon).", "PBEsol+U DFPT permittivity and Born charges with their ground state (28 atoms, 75 k-points, further k-points of its own for the field's response, spin-polarised): 90 s on 16 vCPUs (AMD EPYC).", "phono3py and FourPhonon, phonon Boltzmann transport with three-phonon scattering and randomly sampled four-phonon processes, after a fit of force constants to given forces (14 atoms, 630 three-phonon q-points): 4.6 min on 16 vCPUs (AMD EPYC).", "Together these used 10 vCPU-hours."]}}